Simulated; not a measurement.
{"step": "SiH3OC(CH3)(CHC(CH3)(O))* → acac* + SiH3*", "abbreviations": {"acac": "acetylacetonate, C5H7O2"}, "face": "ScSi(010)", "about": "Part of a network of reactions for the thermal atomic layer deposition of ScSi on itself. The slab was cut from the crystal at rev-vdW-DF2's lattice (a = 3.975, b = 9.870, c = 3.658 Å), and is 7.6 Å thick, with its lowest 50% of atoms held and Sc and Si outermost. In rev-vdW-DF2 it had the lowest surface energy of 26 endings of 9 low-index faces that aren't polar, each in its smallest cell, at chemical potentials midway between those of the film's equilibria with its two neighbouring solids. In rev-vdW-DF2's tests of this slab with Cl, CO and an adatom, a finer k-mesh than the energies' moved an energy of adsorption by up to 0.01 eV (0.6%), a wider cell (where the site was the same) by 0.007 eV (0.3%), and more held layers by 0.02 eV (1.1%), where the percentages are of those energies' mean size. Its low work function can bring the program's warning of density in the vacuum, but 7.5 Å more vacuum moved the energies of HN(CH₃)₂, CH₃ and Br by at most 0.001 eV (0.1% of their binding).", "method": "Plane-wave PAW DFT in our DFT code. rev-vdW-DF2 made the structures and vibrations, from starts that learned potentials proposed, and r²SCAN+rVV10, optB88-vdW and RPBE are single points on those structures. optB88-vdW is close kin to rev-vdW-DF2, so their agreement shows little, and RPBE has no dispersion, so it binds large fragments too weakly. A star marks what is adsorbed. Each fragment is alone in its cell on a clean face, where a film that grows is crowded and rough. Energies are electronic, with no zero-point energy unless they say so. The slab is Sc32Si32, with its lowest 32 atoms held, in a cell of 1.16 nm² by 25 Å, with a dipole correction. Its k-mesh is 2×2 shifted for structures and 3×3 for energies, which are extrapolated from a Gaussian smearing of 0.2 eV. Each energy had a search for lower electronic states. rev-vdW-DF2's also tested for a magnet, and the other methods have spin only where it found one. Wavenumbers are with the slab held still, so by the reduced mass the stretch of a bond to one of its atoms is too low, by up to about half where that atom is much the lighter. Reactants and products are each at their lowest found, and apart, from runs that aren't among those timed here. For a metal complex that any cycle doses, a whole silane, H2, O2, O3 and N2O, that is only among the forms in which it lands from the gas. Free molecules and solids were relaxed in rev-vdW-DF2 too, in cells and meshes of their own, and each method has one cutoff for them and the slab. Atoms count as bonded within 1.22 times the sum of their covalent radii plus 0.1 Å, and hollows of different stacking aren't told apart.", "search": "The learned potential PET-MAD began 18 scans and 40 guesses with the bonds half made, and refined the lowest, which it also tried at 24 other places. Another learned potential climbed from 32 copies of the lowest tops. DFT tried 2 of the lowest paths, and a lower one may exist. Moves between sites and conformers are taken to be faster than the step. One calculator jumped between all these structures, which is the likely cause of any warning on its trajectory's energy.", "known_errors": ["Against 15 barriers of small molecules on Ru, Rh, Ir and NiAl, derived from measurements (three are those of functionals that match molecular beams, one of them RPBE), the mean absolute error was 0.41 eV (46% of the mean size) in rev-vdW-DF2, 0.50 (55%) in r²SCAN+rVV10, 0.35 (39%) in optB88-vdW and 0.16 (18%) in RPBE. On average rev-vdW-DF2 put the 7 from the gas 0.56 eV (77%) too low, the 5 splittings on the surface 0.29 eV (31%) too low and the 3 recombinations 0.28 eV (22%) too high. In rev-vdW-DF2, 29 differences between them of over 0.2 eV (0.87 on average) were 58% off, and 86% had the right sign. So rev-vdW-DF2 missed our pass mark (0.2 eV and 25%, with differences under 50% off and 85% right in sign). RPBE met it. Trends between faces are barely tested. No measured case had a halogen, a precursor or a large ligand, or was on Mo or a silicide.", "A random 162 steps were searched again on PET-MAD alone, about three times as hard and from another seed. In rev-vdW-DF2 its top was over 0.1 eV lower (about 14% of a typical barrier) in 24, and that much higher in 11. Only 10 of the lower ones were converged saddles that lead to the products, and those were at most 0.5 eV lower.", "As a test of the program alone, VASP made r²SCAN+rVV10 single points on the same structures for 1099 steps of smaller fragments without spin. Its barriers differed from our DFT code's by a mean 0.004 eV (0.6% of their mean size), and by at most 0.03."], "outcome": "The top is a saddle that was converged on DFT's forces, with a negative curvature along its mode. DFT relaxations from its two sides gave the structures before and after it. Those could stop at 0.05 eV/Å, so either may be a shelf and no true minimum.", "top_above_the_reactants_eV": {"rev-vdW-DF2": 0.19, "r²SCAN+rVV10": 0.27, "optB88-vdW": 0.2, "RPBE": 0.12, "range": "0.15 eV, 77% of their mean size (0.08 eV without RPBE)"}, "top_above_the_free_molecule_eV": {"rev-vdW-DF2": -3.28, "r²SCAN+rVV10": -3.35, "optB88-vdW": -3.41, "RPBE": -1.59, "range": "1.82 eV, 63% of their mean size (0.13 eV without RPBE)", "signs": "agree"}, "reaction_energy_eV": {"rev-vdW-DF2": -0.47, "r²SCAN+rVV10": -0.48, "optB88-vdW": -0.53, "RPBE": -0.85, "range": "0.38 eV, 65% of their mean size (0.06 eV without RPBE)", "signs": "agree"}, "rates": {"about": "By transition-state theory, at kT/h over the highest in free energy of the top and the two sides, with no tunnelling, diffusion or count of equivalent paths. Where two fragments meet, a constant is per site, and is to be multiplied by both coverages. The adsorbate's atoms vibrate harmonically on a rigid slab, with imaginary modes and those under 50 cm⁻¹ raised to that, which understates the entropy of what is loosely bound.", "°C": [200, 300, 400], "forward": {"rev-vdW-DF2_zero_point_change_to_the_top_eV": -0.02, "rev-vdW-DF2_prefactor_over_the_top_at_300_°C_per_s": "1.4e+13", "log10_rate_constant_per_s": {"rev-vdW-DF2": [11.3, 11.6, 11.9], "r²SCAN+rVV10": [10.4, 10.9, 11.3], "optB88-vdW": [11.2, 11.6, 11.9], "RPBE": [12.1, 12.3, 12.5], "range": [1.7, 1.4, 1.2], "range_without_RPBE": [0.9, 0.7, 0.6]}}, "backward": {"rev-vdW-DF2_zero_point_change_to_the_top_eV": 0.0, "rev-vdW-DF2_prefactor_over_the_top_at_300_°C_per_s": "5.5e+11", "log10_rate_constant_per_s": {"rev-vdW-DF2": [4.7, 5.9, 6.7], "r²SCAN+rVV10": [3.7, 5.1, 6.0], "optB88-vdW": [4.0, 5.3, 6.3], "RPBE": [1.5, 3.2, 4.5], "range": [3.2, 2.7, 2.2], "range_without_RPBE": [1.0, 0.8, 0.7]}}, "from_the_gas": {"about": "Of an ideal gas that is trapped at every collision, and then either leaves or takes this step, on 15 sites a nm².", "collisions_per_site_and_s_at_10_Pa": [7100.0, 6400.0, 5900.0], "log10_chance_per_collision": {"rev-vdW-DF2": [0.0, 0.0, 0.0], "r²SCAN+rVV10": [0.0, 0.0, 0.0], "optB88-vdW": [0.0, 0.0, 0.0], "RPBE": [0.0, 0.0, 0.0], "range": [0.0, 0.0, 0.0], "range_without_RPBE": [0.0, 0.0, 0.0]}}}, "in_rev-vdW-DF2": {"apart": {"SiH3OC(CH3)(CHC(CH3)(O))*": "C to 1 Sc (×3); O to 1 Sc (×2); C to 2 Sc; H to 1 Sc (×3); Si to 2 Sc and 1 Si", "acac*": "O to 1 Sc (×2); C to 1 Sc (×2)", "SiH3*": "Si to 2 Sc; H to 1 Sc"}, "along_the_path": {"before": {"eV_against_the_top_on_the_structures_mesh": -0.11, "parting_O14–Si15_Å": 1.87, "bonded": "O to 1 Sc (×2); C to 1 Sc (×2); C to 2 Sc; Si to 2 Sc and 1 Si; H to 1 Sc (×2)"}, "top": {"eV_against_the_top_on_the_structures_mesh": 0.0, "parting_O14–Si15_Å": 2.36, "bonded": "O to 1 Sc (×2); C to 1 Sc (×2); Si to 2 Sc and 1 Si; H to 1 Sc (×2)"}, "after": {"eV_against_the_top_on_the_structures_mesh": -0.25, "parting_O14–Si15_Å": 3.52, "bonded": "O to 1 Sc (×2); C to 1 Sc (×2); Si to 2 Sc and 1 Si; H to 1 Sc (×2)"}}, "at_the_top": {"bonds_to_the_slab_Å": {"O6–Sc(s)": [2.0], "C7–Sc(s)": [2.5], "C9–Sc(s)": [2.59], "O14–Sc(s)": [2.11], "Si15–Si(s)": [2.67], "Si15–Sc(s)": [2.74, 3.15], "H16–Sc(s)": [2.04], "H17–Sc(s)": [2.13]}, "own_bonds_Å": {"C1–C5": 1.5, "C5–O6": 1.32, "C5–C7": 1.4, "C7–C9": 1.46, "C9–C10": 1.52, "C9–O14": 1.36, "Si15–H16": 1.62, "Si15–H17": 1.58, "Si15–H18": 1.51}, "bader_charge_e": -1.99, "bader_charges_e": {"C1": 0.02, "C5": 0.63, "O6": -1.21, "C7": -0.22, "C9": 0.42, "C10": -0.02, "O14": -1.17, "Si15": 1.52}, "work_function_eV": {"clean": 2.93, "with_it": 3.51}, "d_band_centre_of_the_bonded_atoms_when_clean_eV": 1.38, "largest_move_of_a_slab_atom_Å": 0.23, "wavenumbers_cm-1": "97i 80 88 108 122 152 160 172 209 221 231 247 294 318 381 401 428 473 505 547 557 587 678 711 782 799 928 960 977 994 1005 1067 1117 1147 1194 1230 1315 1335 1339 1405 1410 1419 1432 1473 1505 1678 2012 2820 2908 2910 2961 2964 3021 3056", "structure_Å": "C1 0.00 0.00 3.35; H2 -0.38 -0.50 4.25; H3 -0.88 0.30 2.75; H4 0.57 0.89 3.65; C5 0.84 -0.98 2.57; O6 0.19 -2.00 2.07; C7 2.23 -0.80 2.49; H8 2.63 0.08 3.01; C9 3.22 -1.78 2.07; C10 2.98 -3.23 2.49; H11 3.72 -3.91 2.03; H12 3.14 -3.31 3.58; H13 1.95 -3.54 2.27; O14 4.53 -1.43 2.05; Si15 4.95 0.90 1.96; H16 5.37 2.46 1.92; H17 6.42 0.35 1.98; H18 4.70 0.83 3.45; Sc(s) -0.38 -2.45 0.20; Sc(s) 2.16 0.20 0.19; Sc(s) 4.90 -2.34 0.19; Si(s) 4.78 0.25 -0.63; Sc(s) 4.54 2.87 0.10; Sc(s) 7.41 0.28 0.09"}}, "doubts": ["Some of these results are doubtful; see the notes after them."], "notes_on_the_results": {"doubts": ["On PET-MAD the molecule broke as it landed in 15 of 112 tries, so it probably also has a faster way to split than this one."]}, "run_times": ["a search for a fragment's poses with the learned potential PET-MAD (82 atoms): 1,501 s on 16 vCPUs (Intel Xeon).", "a search for a step's saddles with the learned potential PET-MAD (82 atoms): 501 s on 16 vCPUs (Intel Xeon).", "rev-vdW-DF2 search for a saddle and its ends in our DFT code, with the learned potential PET-MAD choosing the steps (82 atoms): 1,352 s on 16 vCPUs (Intel Xeon).", "rev-vdW-DF2 relaxation of a slab in our DFT code (64 atoms): 66 s on 16 vCPUs (Intel Xeon).", "rev-vdW-DF2 single point on a slab in our DFT code, with a search for lower electronic states, 3 runs (64 to 82 atoms): 26 to 304 s each on 16 vCPUs (AMD EPYC, Intel Xeon).", "r²SCAN+rVV10 single point on a slab in our DFT code, with a search for lower electronic states, 2 runs (64 to 82 atoms): 99 to 159 s each on 16 vCPUs (AMD EPYC, Intel Xeon).", "optB88-vdW single point on a slab in our DFT code, with a search for lower electronic states, 2 runs (64 to 82 atoms): 34 to 84 s each on 16 vCPUs (AMD EPYC, Intel Xeon).", "RPBE single point on a slab in our DFT code, with a search for lower electronic states, 2 runs (64 to 82 atoms): 48 to 102 s each on 16 vCPUs (Intel Xeon).", "searches for saddles and their ends with a learned potential, and not DFT (82 atoms): 27 s on one shared H100.", "rev-vdW-DF2 force constants of an adsorbate by finite differences in our DFT code, 3 runs (82 atoms): 678 to 868 s each on 16 vCPUs (AMD EPYC, Intel Xeon)."]}